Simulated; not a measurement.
{"formula": "Ru2As3P", "space_group": "Pm", "property": "electronic permittivity and Born charges", "method": {"name": "HSE06 perturbation theory, with the ions held, on the structure from r²SCAN", "program": "dft", "known_error": "In our tests of HSE06 on 19 crystals without moments, the electronic permittivity was typically 2% from the measured one, and at worst 35% too low."}, "notes": ["The indices and the reflectance, at normal incidence, hold well below the gap and above the vibrations, and the polarisability is by Clausius and Mossotti's relation. A single permittivity is a mean over directions, and the single index and the reflectance follow from the mean electronic permittivity. The principal indices are listed lowest first, and the birefringence is their spread.", "Tensors have x along a and y in the plane of a and b, and a Born tensor is that of the atom at its site's listed position, with a row for each direction of the field. An element's sites are numbered in the structure's order.", "The structure's stability wasn't tested in HSE06."], "caution": "Some of these results are doubtful; see the notes after them.", "values": {"electronic_permittivity": 16.4, "refractive_index": 4.05, "principal_refractive_indices": [3.809, 4.113, 4.23], "birefringence": 0.421, "reflectance_below_the_gap": 0.365, "electronic_polarisability_Å3_per_formula_unit": 19.5, "electronic_permittivity_tensor": [[17.0, 0, -0.2], [0, 14.5, 0], [-0.2, 0, 17.8]], "born_charges_e": [{"site": "Ru1", "mean": -5.72, "tensor": [[-5.66, 0, -0.49], [0, -6.76, 0], [-1.22, 0, -4.73]]}, {"site": "Ru2", "mean": -5.74, "tensor": [[-5.91, 0, 0.31], [0, -6.81, 0], [0.9, 0, -4.49]]}, {"site": "As1", "mean": 2.83, "tensor": [[2.89, 0, -0.01], [0, 3.41, 0], [0.23, 0, 2.17]]}, {"site": "As2", "mean": 2.9, "tensor": [[2.85, 0, -0.04], [0, 3.41, 0], [0.31, 0, 2.43]]}, {"site": "As3", "mean": 2.71, "tensor": [[2.69, 0, 0.14], [0, 3.48, 0], [-0.03, 0, 1.94]]}, {"site": "P", "mean": 3.03, "tensor": [[3.15, 0, 0.07], [0, 3.26, 0], [-0.19, 0, 2.67]]}]}, "structure": {"cell": {"a": 5.358, "b": 2.974, "c": 6.131, "beta": 90.84}, "sites": [["Ru", "1a", 0, 0, 0], ["Ru", "1b", 0.482, 0.5, 0.4851], ["As", "1a", 0.1577, 0, 0.6285], ["As", "1a", 0.8163, 0, 0.3608], ["As", "1b", 0.6494, 0.5, 0.8681], ["P", "1b", 0.3142, 0.5, 0.1279]], "relaxed_in": "r²SCAN", "starting_structure": "a calculated one from the Open Quantum Materials Database"}, "ground_state": {"method": "r²SCAN", "program": "dft", "energy_above_hull_meV_per_atom": 12, "magnetic_order": "none"}, "notes_on_the_results": {"notes": ["Where the gap without exact exchange is narrow or closed, as it is here, HSE06's electronic permittivity can be far off.", "The remaining notes are on the crystal's structure and ground state.", "In r²SCAN, a gap as narrow as this crystal's is often half the real one, or less."]}, "run_times": {"this_property": ["HSE06 single point (6 atoms, 84 k-points): 20 s on 16 vCPUs (AMD EPYC).", "HSE06 DFPT permittivity and Born charges with their ground state (6 atoms, 84 k-points, 1,280-point non-uniform k-mesh for the field's response in a reduced basis, 24-point k-mesh for the exact exchange in that response): 13 min on 32 vCPUs (AMD EPYC).", "Together these used 6.9 vCPU-hours."]}}